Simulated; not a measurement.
{"formula": "Sr3Ag2Sb4", "space_group": "C2/m", "property": "electric field gradients and quadrupole couplings", "method": {"name": "r²SCAN+rVV10", "program": "dft", "known_error": "In our tests on 74 crystals, 83 quadrupole couplings of various elements lay typically 10% from the measured ones, and within 25% four times in five, though small ones can be far off."}, "notes": ["The gradients are for atoms at rest. Vzz is the tensor's principal value of largest size. A coupling is the size of eQVzz/h, for the isotope's tabulated quadrupole moment Q (Stone, IAEA, INDC(NDS)-0833, 2021). A site's number counts its element's sites in the structure's order.", "Spin–orbit coupling is left out, which can move the gradients at and beside Sb. In our tests it moved some heavy elements' by next to nothing, and Bi's in Bi₂Se₃ by over half."], "caution": "Some of these results are doubtful; see the notes after them.", "values": {"sites": {"Sr1": {"Vzz_1e21_V_per_m2": -3.52, "asymmetry": 0.14, "isotope": "87Sr", "quadrupole_coupling_size_MHz": 26.0, "highest_NQR_line_MHz": 4.32}, "Sr2": {"Vzz_1e21_V_per_m2": 1.38, "asymmetry": 1.0, "isotope": "87Sr", "quadrupole_coupling_size_MHz": 10.1, "highest_NQR_line_MHz": 1.55}, "Ag": {"Vzz_1e21_V_per_m2": 4.65, "asymmetry": 0.28}, "Sb1": {"Vzz_1e21_V_per_m2": 13.7, "asymmetry": 0.62, "Vzz_axis": "at 61° to its shortest bond (to Ag)", "isotope": "121Sb", "quadrupole_coupling_size_MHz": 180, "highest_NQR_line_MHz": 50.8}, "Sb2": {"Vzz_1e21_V_per_m2": -38.8, "asymmetry": 0.39, "Vzz_axis": "at 65° to its shortest bond (to Ag)", "isotope": "121Sb", "quadrupole_coupling_size_MHz": 509, "highest_NQR_line_MHz": 149}}}, "structure": {"cell": {"a": 12.507, "b": 4.751, "c": 9.258, "beta": 107.96}, "sites": [["Sr", "2a", 0, 0, 0], ["Sr", "4i", 0.379, 0, 0.3161], ["Ag", "4i", 0.2984, 0, 0.6322], ["Sb", "4i", 0.0871, 0, 0.3822], ["Sb", "4i", 0.2889, 0, 0.9314]], "relaxed_in": "r²SCAN+rVV10", "starting_structure": "a calculated one from the Alexandria database"}, "ground_state": {"method": "r²SCAN+rVV10", "program": "dft", "energy_above_hull_meV_per_atom": 94, "magnetic_order": "none"}, "notes_on_the_results": {"notes": ["By Löwdin's projections, Sb1's p orbital along the axis of Vzz holds 1.21 electrons, and the two across it 1.37 each on average; Sb2's p orbital along the axis of Vzz holds 1.46 electrons, and the two across it 1.05 each on average. These counts move charge from anions to cations, so they compare only between sites with like neighbours, and to about 0.03 electron. In our tests such counts followed large changes of a gradient, but not always those of about 10%.", "At Sr1, Sr2 and Ag, a coarser mesh of k-points may change the gradient by up to a quarter, or by 0.04 × 10²¹ V/m² where it is small.", "Where the asymmetry is near 1, Vzz's sign and axis say little."]}, "run_times": {"this_property": ["r²SCAN+rVV10 single point with electric field gradients, 2 runs (9 atoms): 52 s (768 k-points) and 82 s (1,600 k-points) on 16 vCPUs (Intel Xeon).", "r²SCAN+rVV10 single point (9 atoms, 392 k-points): 26 s on 16 vCPUs (Intel Xeon).", "Together these used 43 vCPU-minutes."]}}